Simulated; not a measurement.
{"formula": "CaMoO4", "space_group": "I4_1/a", "property": "point defect", "of": {"defect": "Mn on Mo's site"}, "method": {"name": "r²SCAN supercell at one k-point, searched from several starting structures in PBEsol, corrected for its size, and set against HSE06's band edges, with the energies of the states that are stable or nearly so from a larger supercell of 144 atoms", "program": "VASP 6.6.1, with our DFT code for the band edges and the permittivity, and pydefect 0.10.1 for the correction", "known_error": "Twenty-nine levels of Ti to Cu, nearly all in tetrahedral semiconductors, were 0.2 eV from measured ones on average, but both in gaps of over 3.5 eV were 0.8 too high; formation energies were 0.5 eV off for Schottky and Frenkel pairs, nearly all in halides, and a like calculation of neutral oxygen vacancies was 0.8 eV off; those tests had no larger supercell."}, "notes": ["Charges from +1 to −3 were calculated, in a supercell of 60 atoms whose images lie 10.0 Å apart. There, at one mean-value k-point, away from Γ, VASP relaxed 23 defect structures with PBEsol, and then, with r²SCAN, the best at each charge that the defect held. A relaxation stops, often at its first step in the second functional, once it is predicted to gain under 4 meV more in the first or 8 meV in the second, and that gain is counted. One that runs out of steps may have up to 50 meV left. The size correction (after Kumagai and Oba) uses a static permittivity of 9.5 to 11.6 by axis.", "The remaining notes are on the crystal's structure and ground state.", "In a wide-gap oxide of Ti, V, Nb, Ta, Mo or W, the gap in r²SCAN is typically 0 to 15% below the measured edge of absorption, by our tests."], "caution": "Some of these results are doubtful; see the notes after them.", "values": {"host_band_gap_eV": 4.88, "stable_charges": [1, 0, -1], "further_charges_may_be_stable": true, "transition_levels": [{"charges": "+1/0", "above_valence_band_eV": 1.61, "below_conduction_band_eV": 3.27}, {"charges": "0/-1", "above_valence_band_eV": 2.57, "below_conduction_band_eV": 2.31}], "formation_energy_with_fermi_level_at_valence_band_top_eV": {"+1": 0.04, "0": 1.65, "-1": 4.22, "-3": 14.9}, "formation_energy_with_fermi_level_in_mid_gap_eV": 1.65, "growth_for_these_energies": {"favours_the_defect": "most", "chemical_potentials_from_elements_at_0_K_eV": {"Mn": -4.33, "Mo": -6.63}, "in_equilibrium_with": ["O₂ gas at 1000 K and 1 bar", "solid Ca₂Mn₃O₈ from the Materials Project", "solid Ca₂MnO₄ from the Materials Project"]}, "unpaired_electrons": {"+1": 0, "0": 1, "-1": 2}, "capture_of_a_carrier": {"charge_before": -1, "captures": "hole", "zero_phonon_line_eV": 2.57, "relaxation_energy_eV": 0.9, "mean_phonon_energy_meV": 74, "huang_rhys_factor": 12.2, "classical_barrier_to_nonradiative_capture_eV": 0.77, "emission_peak_if_radiative_eV": 1.67, "emission_width_at_300_K_eV": 0.64}}, "structure": {"origin_choice": 2, "cell": {"a": 5.226, "c": 11.382}, "sites": [["Ca", "4a", 0, 0.25, 0.125], ["Mo", "4b", 0, 0.25, 0.625], ["O", "16f", 0.1505, 0.0075, 0.7098]], "relaxed_in": "r²SCAN", "starting_structure": "a measured one from the Crystallography Open Database"}, "ground_state": {"method": "r²SCAN", "program": "our DFT code", "energy_above_hull_meV_per_atom": 0, "magnetic_order": "none"}, "notes_on_the_results": {"notes": ["Aligned by the mean electrostatic potential, HSE06's valence-band top lies 0.70 eV below r²SCAN's, and its conduction-band bottom 0.38 eV above r²SCAN's, whose gap is 3.80 eV with the supercell's settings. Unless it is said below, a deep level stays put while those edges move, so its depth changes by that edge's shift.", "With r²SCAN, VASP also relaxed the states that are stable or nearly so in a larger supercell, of 144 atoms whose images lie 12.5 Å apart, and corrected them likewise. That changed their energies by +0.02 eV at +1, 0.00 eV at 0 and +0.02 eV at −1. The results include those changes, while the structures, the relaxation that follows a capture and any other state's energy are the first cell's. Counting from the valence-band top, the first cell alone gave (+1/0) at 1.62 eV; (0/−1) at 2.56 eV.", "At a charge of +1, it has 4 O at 1.61 Å, where Mo had 4 O at 1.78 Å. At a charge of 0, with one unpaired electron and 93% of the atoms' spin on one Mn, it has 4 O at 1.66 Å, where Mo had 4 O at 1.78 Å. At a charge of −1, with two unpaired electrons and 91% of the atoms' spin on one Mn, it has 4 O at 1.71 Å, where Mo had 4 O at 1.78 Å.", "At a charge of −1 the defect can capture a hole from the valence-band top, which frees 2.57 eV. The atoms then move, by 1.6 amu^½ Å in mass-weighted distance, and give 0.90 eV to phonons, so the emission peaks at 1.67 eV. Of that relaxation, 0.38 eV is the correction for the cell's size, mostly for the ions' polarisation beyond it. The motion and its forces are only those within the cell. By the forces that set off that motion, the phonons' mean energy is 74 meV, and so the Huang–Rhys factor is 12. That makes the band 0.61 eV wide at half its height in the cold, and 0.64 eV at 300 K. The two states' parabolas cross 0.77 eV up, which is the classical barrier to capture without light. Any error in HSE06's gap passes into these energies. Stiff modes rule the phonons' mean energy, so the Huang–Rhys factor is a lower bound. This isn't the light of a transition within Mn's own d or f shells, which wasn't calculated. The hole is taken from its band's edge, though by this method it first traps itself in this crystal, by 0.41 eV, which would lower the zero-phonon line by as much. In our tests in GaN, this method's emission peaks were 0.15 to 0.9 eV too low.", "Where Mn has a partly filled d or f shell, its levels are less sure, since r²SCAN misplaces such a shell. At a charge of −3 a state with two unpaired electrons lay lowest in PBEsol, but had some of its charge in a band. So the one that was kept, with no unpaired electrons, may be an excited state, and that charge more stable than it seems.", "With the Fermi level at the valence-band top, the formation energy is 11.05 eV at a charge of −2. By these runs that charge is never stable, and in a larger cell the defect may not keep it.", "O₂ is taken as no richer than at 1000 K and 1 bar, and all else is at 0 K. With the Fermi level less than 0.66 eV below the conduction-band bottom its energy is below zero, so it would form until it had pushed the Fermi level back.", "The size correction reaches 1.8 eV in the first supercell, so the energy at a charge of −3 is less sure. Only the nearest neighbours are listed, so longer bonds may be left out. In such a compound of Mo, HSE06's gap may be too wide as well as too narrow, and the levels' depths err with it. The edges' error also passes into the formation energies of charged states, and of those with a shallow or localised carrier.", "The remaining notes are on the crystal's structure and ground state.", "Learned potentials relaxed some other structures of this formula and put them higher, and DFT didn't calculate them, so one may still be lower."]}, "run_times": {"this_property": ["Our DFT code, r²SCAN single point (12 atoms, 75 k-points): 8 s on 4 vCPUs (AMD EPYC).", "Our DFT code, HSE06 single point with band energies (12 atoms, 32 k-points, bands at 2 k-points): 21 s on 16 vCPUs (AMD EPYC).", "Our DFT code, r²SCAN single point with band energies (12 atoms, 128 k-points, bands at 4 k-points): 6 s on 4 vCPUs (AMD EPYC).", "Our DFT code, r²SCAN DFPT Γ-point phonons, permittivity and Born charges with their ground state (12 atoms, 75 k-points, further k-points of its own for the field's response): 16 s on 16 vCPUs (AMD EPYC).", "pydefect, finite-size charge corrections, 29 runs: 2 to 3 s each on 4 vCPUs, summing to 66 s.", "Its runs, timed or not, include those on the perfect crystal, and any on an element, but not those behind its hull of competing phases."]}}